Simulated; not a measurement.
{"material": "amorphous Si₀.₆Be₀.₄O₁.₆ on 4H-SiC", "family": "amorphous insulators on GaN and silicon carbide", "design": {"channel": "4H-SiC", "host": "Si", "guest": "Be", "share": 0.4, "nitrogen": 0}, "what": "one periodic stack of amorphous Si₀.₆Be₀.₄O₁.₆ and 4H-SiC(0001), with two interfaces", "formula": "Be18C120H24O84Si147", "method": "Quenched from the melt with the learned potential PET-MAD, and partly relaxed in r²SCAN with the channel's inner planes held. The barriers use this stack's line-up, HSE06 edges for the channel, and dielectric-dependent PBE0 edges for the vibrating glass. The channel is two mirrored halves, whose backs are capped with hydrogen and face each other across a gap.", "check_against_measurements": {"summary": "Barriers for holes were compared with 18 photoemission values from three groups, mostly of simple oxides on GaN. A change of insulator within one group's values was 0.63 eV off, against 1.03 eV for predicting no change, but among the metal oxides alone it was hardly better than predicting no change. Barriers for electrons failed the same check (1.6 eV off, no better than no change), and oxynitrides, the interface's own dipole and the other properties are unchecked.", "properties": {"barrier for holes": {"bar": "missed, with an error in a change of 0.63 eV, where 0.5 was allowed and predicting no change gives 1.03", "least_change_taken_as_resolved": "0.65 eV"}}, "failed": {"barrier for electrons": "an error in a change of 1.63 eV, against a bar of 0.50 and 1.60 for predicting no change"}}, "known_limit": "Against 12 measured cases on GaN and SiC, ten of this method's conduction edges were within about 0.8 eV, as often high as low. MgO's was about 3 eV too low, and that of an oxide of Al and Ti 1.5 eV too high. So a change in the barrier for electrons between insulators was no better than predicting none.", "caveats": ["By our own rule, a cell is partly crystallised if its cations' strongest Bragg peak is over half a perfect crystal's. Glassy ones have 0.15 to 0.4 of it, and some lie between.", "The hybrid's gaps of these glasses can miss those of real films by about 2 eV either way. Silica's is 9.9 eV against a measured 8.9 (Afanas'ev and Stesmans, 2000), and MgO's barriers on GaN are 2.3 eV for holes and 0.1 for electrons, against a measured 1.2 and 2.8 (Supardan and colleagues, 2019)."], "against_photoemission": "This very pair wasn't compared. In the check's SiO₂ on 4H-SiC, the insulator's conduction edge over the channel's valence edge is 0.13 eV above one group's measured value, and the barrier for holes is 0.88 eV above one group's measured value. This design may miss by another amount.", "quench_ps": 13.8, "partly_crystallised": false, "strongest_bragg_peak_of_the_cations": 0.204, "barriers_ev": {"electrons": 2.746, "holes": 3.384}, "r2scan_gap_at_one_k_point_ev": 1.964, "largest_force_left_ev_angstrom": 0.039, "structure_from_learned_potential": {"lattice_angstrom": [[9.228, 5.328, 0.0], [-9.228, 5.328, 0.0], [0.0, 0.0, 46.275]], "sites_fractional": [["Si", 0.0017, 0.5022, 0.589], ["Si", 0.1697, 0.833, 0.5914], ["Si", 0.999, 0.0006, 0.5925], ["Si", 0.164, 0.3309, 0.5927], ["Si", 0.334, 0.667, 0.59], ["Si", 0.3362, 0.1652, 0.5929], ["Si", 0.4983, 0.5026, 0.5937], ["Si", 0.6639, 0.8307, 0.5922], ["Si", 0.4978, 0.9966, 0.5917], ["Si", 0.6729, 0.3367, 0.5919], ["Si", 0.8351, 0.6734, 0.5931], ["Si", 0.8346, 0.1677, 0.5902], ["C", 0.1686, 0.6675, 0.5775], ["C", 0.3344, 0.0003, 0.5781], ["C", 0.168, 0.1664, 0.5796], ["C", 0.3301, 0.4977, 0.579], ["C", 0.4999, 0.8331, 0.5774], ["C", 0.5025, 0.3357, 0.5807], ["C", 0.6653, 0.6657, 0.5786], ["C", 0.8318, 0.9991, 0.5789], ["C", 0.6655, 0.1653, 0.5789], ["C", 0.8346, 0.5049, 0.5781], ["C", 0.0042, 0.8372, 0.5791], ["C", 0.0009, 0.333, 0.5772], ["Si", 0.1672, 0.667, 0.537], ["Si", 0.3332, 0.0002, 0.5376], ["Si", 0.1669, 0.1663, 0.5382], ["Si", 0.3326, 0.4994, 0.5378], ["Si", 0.5002, 0.8333, 0.5372], ["Si", 0.5007, 0.3344, 0.5385], ["Si", 0.6662, 0.6661, 0.5381], ["Si", 0.8328, 0.9994, 0.5378], ["Si", 0.6661, 0.1661, 0.5377], ["Si", 0.8329, 0.5012, 0.5376], ["Si", 0.0008, 0.8343, 0.538], ["Si", 0.0005, 0.333, 0.537], ["C", 0.1667, 0.5, 0.5243], ["C", 0.3333, 0.8333, 0.5243], ["C", 0.1667, 1.0, 0.5243], ["C", 0.3333, 0.3333, 0.5243], ["C", 0.5, 0.6667, 0.5243], ["C", 0.5, 0.1667, 0.5243], ["C", 0.6667, 0.5, 0.5243], ["C", 0.8333, 0.8333, 0.5243], ["C", 0.6667, 1.0, 0.5243], ["C", 0.8333, 0.3333, 0.5243], ["C", 0.0, 0.6667, 0.5243], ["C", 0.0, 0.1667, 0.5243], ["Si", 0.1667, 0.5, 0.4834], ["Si", 0.3333, 0.8333, 0.4834], ["Si", 0.1667, 1.0, 0.4834], ["Si", 0.3333, 0.3333, 0.4834], ["Si", 0.5, 0.6667, 0.4834], ["Si", 0.5, 0.1667, 0.4834], ["Si", 0.6667, 0.5, 0.4834], ["Si", 0.8333, 0.8333, 0.4834], ["Si", 0.6667, 1.0, 0.4834], ["Si", 0.8333, 0.3333, 0.4834], ["Si", 0.0, 0.6667, 0.4834], ["Si", 0.0, 0.1667, 0.4834], ["C", 0.1667, 0.6667, 0.4698], ["C", 0.3333, 0.0, 0.4698], ["C", 0.1667, 0.1667, 0.4698], ["C", 0.3333, 0.5, 0.4698], ["C", 0.5, 0.8333, 0.4698], ["C", 0.5, 0.3333, 0.4698], ["C", 0.6667, 0.6667, 0.4698], ["C", 0.8333, 0.0, 0.4698], ["C", 0.6667, 0.1667, 0.4698], ["C", 0.8333, 0.5, 0.4698], ["C", 0.0, 0.8333, 0.4698], ["C", 0.0, 0.3333, 0.4698], ["Si", 0.1667, 0.6667, 0.429], ["Si", 0.3333, 0.0, 0.429], ["Si", 0.1667, 0.1667, 0.429], ["Si", 0.3333, 0.5, 0.429], ["Si", 0.5, 0.8333, 0.429], ["Si", 0.5, 0.3333, 0.429], ["Si", 0.6667, 0.6667, 0.429], ["Si", 0.8333, 0.0, 0.429], ["Si", 0.6667, 0.1667, 0.429], ["Si", 0.8333, 0.5, 0.429], ["Si", 0.0, 0.8333, 0.429], ["Si", 0.0, 0.3333, 0.429], ["C", 1.0, 0.5, 0.4155], ["C", 0.1667, 0.8333, 0.4155], ["C", 0.0, 0.0, 0.4155], ["C", 0.1667, 0.3333, 0.4155], ["C", 0.3333, 0.6667, 0.4155], ["C", 0.3333, 0.1667, 0.4155], ["C", 0.5, 0.5, 0.4155], ["C", 0.6667, 0.8333, 0.4155], ["C", 0.5, 1.0, 0.4155], ["C", 0.6667, 0.3333, 0.4155], ["C", 0.8333, 0.6667, 0.4155], ["C", 0.8333, 0.1667, 0.4155], ["Si", 1.0, 0.5, 0.3746], ["Si", 0.1667, 0.8333, 0.3746], ["Si", 0.0, 0.0, 0.3746], ["Si", 0.1667, 0.3333, 0.3746], ["Si", 0.3333, 0.6667, 0.3746], ["Si", 0.3333, 0.1667, 0.3746], ["Si", 0.5, 0.5, 0.3746], ["Si", 0.6667, 0.8333, 0.3746], ["Si", 0.5, 1.0, 0.3746], ["Si", 0.6667, 0.3333, 0.3746], ["Si", 0.8333, 0.6667, 0.3746], ["Si", 0.8333, 0.1667, 0.3746], ["C", 0.1667, 0.6667, 0.3609], ["C", 0.3333, 0.0, 0.3609], ["C", 0.1667, 0.1667, 0.3609], ["C", 0.3333, 0.5, 0.3609], ["C", 0.5, 0.8333, 0.3609], ["C", 0.5, 0.3333, 0.3609], ["C", 0.6667, 0.6667, 0.3609], ["C", 0.8333, 0.0, 0.3609], ["C", 0.6667, 0.1667, 0.3609], ["C", 0.8333, 0.5, 0.3609], ["C", 0.0, 0.8333, 0.3609], ["C", 0.0, 0.3333, 0.3609], ["H", 0.1667, 0.6667, 0.3378], ["H", 0.3333, 0.0, 0.3378], ["H", 0.1667, 0.1667, 0.3378], ["H", 0.3333, 0.5, 0.3378], ["H", 0.5, 0.8333, 0.3378], ["H", 0.5, 0.3333, 0.3378], ["H", 0.6667, 0.6667, 0.3378], ["H", 0.8333, 0.0, 0.3378], ["H", 0.6667, 0.1667, 0.3378], ["H", 0.8333, 0.5, 0.3378], ["H", 0.0, 0.8333, 0.3378], ["H", 0.0, 0.3333, 0.3378], ["Si", 0.9991, 0.504, 0.999], ["Si", 0.1659, 0.8373, 0.0011], ["Si", 0.9983, 0.0045, 0.0013], ["Si", 0.1703, 0.3364, 0.9993], ["Si", 0.3284, 0.6687, 0.002], ["Si", 0.3322, 0.1643, 0.9984], ["Si", 0.5005, 0.5175, 0.9978], ["Si", 0.6702, 0.8417, 0.0022], ["Si", 0.4987, 0.9988, 0.0015], ["Si", 0.6605, 0.3323, 0.9965], ["Si", 0.8328, 0.6748, 0.999], ["Si", 0.8366, 0.1794, 0.9982], ["C", 0.1627, 0.6695, 0.0138], ["C", 0.3338, 0.0025, 0.0145], ["C", 0.1682, 0.1689, 0.0128], ["C", 0.3322, 0.503, 0.0139], ["C", 0.4994, 0.8334, 0.0146], ["C", 0.4969, 0.3402, 0.01], ["C", 0.6679, 0.6723, 0.0141], ["C", 0.835, 0.0112, 0.0141], ["C", 0.6663, 0.1702, 0.0127], ["C", 0.8297, 0.5026, 0.0111], ["C", 0.9992, 0.837, 0.0141], ["C", 0.0039, 0.3395, 0.0129], ["Si", 0.1654, 0.6667, 0.0546], ["Si", 0.3334, 0.0008, 0.0548], ["Si", 0.1673, 0.1671, 0.0541], ["Si", 0.3333, 0.5, 0.0545], ["Si", 0.5001, 0.8332, 0.055], ["Si", 0.4995, 0.3349, 0.0529], ["Si", 0.6667, 0.6668, 0.0545], ["Si", 0.8337, 0.0027, 0.0546], ["Si", 0.6671, 0.1677, 0.0538], ["Si", 0.8322, 0.5003, 0.0532], ["Si", 0.9996, 0.8335, 0.0546], ["Si", 0.0007, 0.3342, 0.054], ["C", 0.1667, 0.5, 0.0679], ["C", 0.3333, 0.8333, 0.0679], ["C", 0.1667, 1.0, 0.0679], ["C", 0.3333, 0.3333, 0.0679], ["C", 0.5, 0.6667, 0.0679], ["C", 0.5, 0.1667, 0.0679], ["C", 0.6667, 0.5, 0.0679], ["C", 0.8333, 0.8333, 0.0679], ["C", 0.6667, 1.0, 0.0679], ["C", 0.8333, 0.3333, 0.0679], ["C", 0.0, 0.6667, 0.0679], ["C", 0.0, 0.1667, 0.0679], ["Si", 0.1667, 0.5, 0.1088], ["Si", 0.3333, 0.8333, 0.1088], ["Si", 0.1667, 1.0, 0.1088], ["Si", 0.3333, 0.3333, 0.1088], ["Si", 0.5, 0.6667, 0.1088], ["Si", 0.5, 0.1667, 0.1088], ["Si", 0.6667, 0.5, 0.1088], ["Si", 0.8333, 0.8333, 0.1088], ["Si", 0.6667, 1.0, 0.1088], ["Si", 0.8333, 0.3333, 0.1088], ["Si", 0.0, 0.6667, 0.1088], ["Si", 0.0, 0.1667, 0.1088], ["C", 0.1667, 0.6667, 0.1225], ["C", 0.3333, 0.0, 0.1225], ["C", 0.1667, 0.1667, 0.1225], ["C", 0.3333, 0.5, 0.1225], ["C", 0.5, 0.8333, 0.1225], ["C", 0.5, 0.3333, 0.1225], ["C", 0.6667, 0.6667, 0.1225], ["C", 0.8333, 0.0, 0.1225], ["C", 0.6667, 0.1667, 0.1225], ["C", 0.8333, 0.5, 0.1225], ["C", 0.0, 0.8333, 0.1225], ["C", 0.0, 0.3333, 0.1225], ["Si", 0.1667, 0.6667, 0.1632], ["Si", 0.3333, 0.0, 0.1632], ["Si", 0.1667, 0.1667, 0.1632], ["Si", 0.3333, 0.5, 0.1632], ["Si", 0.5, 0.8333, 0.1632], ["Si", 0.5, 0.3333, 0.1632], ["Si", 0.6667, 0.6667, 0.1632], ["Si", 0.8333, 0.0, 0.1632], ["Si", 0.6667, 0.1667, 0.1632], ["Si", 0.8333, 0.5, 0.1632], ["Si", 0.0, 0.8333, 0.1632], ["Si", 0.0, 0.3333, 0.1632], ["C", 1.0, 0.5, 0.1767], ["C", 0.1667, 0.8333, 0.1767], ["C", 0.0, 0.0, 0.1767], ["C", 0.1667, 0.3333, 0.1767], ["C", 0.3333, 0.6667, 0.1767], ["C", 0.3333, 0.1667, 0.1767], ["C", 0.5, 0.5, 0.1767], ["C", 0.6667, 0.8333, 0.1767], ["C", 0.5, 1.0, 0.1767], ["C", 0.6667, 0.3333, 0.1767], ["C", 0.8333, 0.6667, 0.1767], ["C", 0.8333, 0.1667, 0.1767], ["Si", 1.0, 0.5, 0.2176], ["Si", 0.1667, 0.8333, 0.2176], ["Si", 0.0, 0.0, 0.2176], ["Si", 0.1667, 0.3333, 0.2176], ["Si", 0.3333, 0.6667, 0.2176], ["Si", 0.3333, 0.1667, 0.2176], ["Si", 0.5, 0.5, 0.2176], ["Si", 0.6667, 0.8333, 0.2176], ["Si", 0.5, 1.0, 0.2176], ["Si", 0.6667, 0.3333, 0.2176], ["Si", 0.8333, 0.6667, 0.2176], ["Si", 0.8333, 0.1667, 0.2176], ["C", 0.1667, 0.6667, 0.2313], ["C", 0.3333, 0.0, 0.2313], ["C", 0.1667, 0.1667, 0.2313], ["C", 0.3333, 0.5, 0.2313], ["C", 0.5, 0.8333, 0.2313], ["C", 0.5, 0.3333, 0.2313], ["C", 0.6667, 0.6667, 0.2313], ["C", 0.8333, 0.0, 0.2313], ["C", 0.6667, 0.1667, 0.2313], ["C", 0.8333, 0.5, 0.2313], ["C", 0.0, 0.8333, 0.2313], ["C", 0.0, 0.3333, 0.2313], ["H", 0.1667, 0.6667, 0.2544], ["H", 0.3333, 0.0, 0.2544], ["H", 0.1667, 0.1667, 0.2544], ["H", 0.3333, 0.5, 0.2544], ["H", 0.5, 0.8333, 0.2544], ["H", 0.5, 0.3333, 0.2544], ["H", 0.6667, 0.6667, 0.2544], ["H", 0.8333, 0.0, 0.2544], ["H", 0.6667, 0.1667, 0.2544], ["H", 0.8333, 0.5, 0.2544], ["H", 0.0, 0.8333, 0.2544], ["H", 0.0, 0.3333, 0.2544], ["O", 0.7624, 0.2254, 0.8664], ["Si", 0.3122, 0.9179, 0.699], ["Si", 0.8592, 0.3508, 0.6384], ["O", 0.3519, 0.6871, 0.6273], ["Be", 0.2176, 0.9223, 0.7553], ["Be", 0.8021, 0.3642, 0.8807], ["O", 0.2499, 0.228, 0.6703], ["O", 0.893, 0.3641, 0.6717], ["O", 0.4866, 0.2713, 0.7837], ["Be", 0.6692, 0.2495, 0.9339], ["Si", 0.8147, 0.5026, 0.8258], ["O", 0.0578, 0.1669, 0.77], ["O", 0.6262, 0.1011, 0.9217], ["O", 0.4758, 0.9708, 0.6272], ["O", 0.3464, 0.1741, 0.8849], ["O", 0.7399, 0.3663, 0.8039], ["O", 0.2554, 0.0001, 0.6775], ["O", 0.4764, 0.5205, 0.6283], ["O", 0.6918, 0.8544, 0.9671], ["Si", 0.841, 0.9187, 0.8852], ["Be", 0.3434, 0.3202, 0.8839], ["O", 0.6479, 0.0209, 0.8259], ["Si", 0.1289, 0.1331, 0.744], ["Be", 0.0467, 0.7349, 0.7398], ["O", 0.1298, 0.9822, 0.9222], ["O", 0.2231, 0.6685, 0.7842], ["O", 0.9966, 0.4904, 0.6241], ["O", 0.036, 0.0126, 0.7184], ["Si", 0.192, 0.363, 0.9294], ["O", 0.2138, 0.2545, 0.9083], ["Si", 0.8822, 0.2318, 0.6916], ["O", 0.7528, 0.8533, 0.7263], ["O", 0.2358, 0.8217, 0.8237], ["O", 0.7511, 0.8446, 0.8194], ["Be", 0.8537, 0.7904, 0.8374], ["O", 0.247, 0.0929, 0.7568], ["Si", 0.9241, 0.3609, 0.9412], ["O", 0.9787, 0.993, 0.9662], ["O", 0.4811, 0.9727, 0.9672], ["O", 0.1857, 0.3324, 0.964], ["Be", 0.8864, 0.8392, 0.6453], ["O", 0.8577, 0.1958, 0.6266], ["O", 0.3604, 0.9706, 0.7758], ["Si", 0.351, 0.1159, 0.7868], ["Be", 0.2379, 0.3618, 0.6579], ["O", 0.4856, 0.008, 0.8688], ["O", 0.5022, 0.5693, 0.9634], ["Be", 0.013, 0.7518, 0.7994], ["O", 0.8112, 0.4814, 0.8594], ["O", 0.3331, 0.8127, 0.6756], ["O", 0.198, 0.2676, 0.7208], ["O", 0.2186, 0.5609, 0.8372], ["O", 0.0708, 0.8172, 0.7698], ["O", 0.5261, 0.869, 0.7474], ["O", 0.3501, 0.9561, 0.9206], ["Si", 0.635, 0.6765, 0.8067], ["Si", 0.1167, 0.5367, 0.7632], ["O", 0.7148, 0.1296, 0.6958], ["Si", 0.0611, 0.2686, 0.7969], ["O", 0.0113, 0.8554, 0.8237], ["O", 0.0443, 0.358, 0.9207], ["O", 0.9962, 0.4978, 0.9635], ["Be", 0.5037, 0.6729, 0.6347], ["Be", 0.8453, 0.5498, 0.7388], ["O", 0.847, 0.7042, 0.6271], ["O", 0.6479, 0.3115, 0.9621], ["O", 0.8524, 0.2146, 0.9628], ["Be", 0.1096, 0.1502, 0.6914], ["Si", 0.1668, 0.4061, 0.7138], ["O", 0.2236, 0.5235, 0.7392], ["O", 0.3477, 0.157, 0.6276], ["Be", 0.1524, 0.6374, 0.8213], ["O", 0.4952, 0.8, 0.9267], ["Si", 0.7737, 0.0087, 0.8098], ["O", 0.8322, 0.7085, 0.9639], ["Be", 0.9894, 0.1559, 0.641], ["Be", 0.3718, 0.0307, 0.883], ["O", 0.9312, 0.1495, 0.8169], ["Si", 0.1775, 0.9279, 0.8358], ["Si", 0.6611, 0.8508, 0.7548], ["O", 0.1438, 0.3095, 0.6285], ["O", 0.7077, 0.4371, 0.7499], ["Si", 0.6523, 0.0593, 0.8617], ["O", 0.4748, 0.5938, 0.8189], ["O", 0.2271, 0.4553, 0.6818], ["O", 0.8128, 0.3676, 0.9176], ["O", 0.3294, 0.5201, 0.9213], ["O", 0.2676, 0.0795, 0.817], ["O", 0.6286, 0.7025, 0.7724], ["O", 0.6414, 0.8128, 0.627], ["Si", 0.8818, 0.8424, 0.7111], ["O", 0.9775, 0.1622, 0.6754], ["O", 0.6374, 0.1649, 0.7601], ["Si", 0.1644, 0.0777, 0.8932], ["O", 0.5163, 0.2205, 0.6747], ["O", 0.2204, 0.3469, 0.8108], ["O", 0.99, 0.3184, 0.7179], ["O", 0.7468, 0.6169, 0.8169], ["O", 0.1679, 0.8424, 0.9657], ["O", 0.0303, 0.389, 0.782], ["Si", 0.2442, 0.9793, 0.9441], ["Si", 0.6528, 0.3094, 0.7734], ["O", 0.9774, 0.0052, 0.6282], ["O", 0.1986, 0.8413, 0.725], ["Si", 0.4985, 0.9529, 0.933], ["O", 0.726, 0.9675, 0.8754], ["O", 0.3203, 0.1294, 0.9632], ["O", 0.1916, 0.9455, 0.8701], ["O", 0.1927, 0.8195, 0.6265], ["O", 0.9827, 0.6038, 0.8132], ["O", 0.7667, 0.989, 0.7752], ["O", 0.3498, 0.4199, 0.8616], ["Be", 0.5802, 0.1482, 0.6945], ["O", 0.3177, 0.6632, 0.967], ["Si", 0.3358, 0.8268, 0.641], ["Si", 0.3136, 0.484, 0.834], ["Si", 0.8331, 0.8555, 0.9524], ["O", 0.7092, 0.3359, 0.6267], ["O", 0.0028, 0.5703, 0.7455], ["Si", 0.4241, 0.6456, 0.9444], ["Si", 0.3561, 0.1605, 0.6629], ["Be", 0.5357, 0.0182, 0.746], ["O", 0.8795, 0.8442, 0.6773], ["Be", 0.3032, 0.827, 0.7937], ["O", 0.9003, 0.7093, 0.7243], ["O", 0.4605, 0.0304, 0.7152], ["O", 0.8207, 0.8761, 0.9191], ["O", 0.8211, 0.78, 0.8684], ["O", 0.0121, 0.0488, 0.8793]]}, "structure_after_r2scan": {"lattice_angstrom": [[9.228, 5.328, 0.0], [-9.228, 5.328, 0.0], [0.0, 0.0, 46.275]], "sites_fractional": [["Si", 0.001, 0.4998, 0.5897], ["Si", 0.1695, 0.8306, 0.5919], ["Si", 0.9982, 0.9978, 0.5928], ["Si", 0.1634, 0.3282, 0.5932], ["Si", 0.334, 0.6647, 0.5902], ["Si", 0.3358, 0.1626, 0.5933], ["Si", 0.4987, 0.5005, 0.5939], ["Si", 0.6641, 0.8289, 0.5925], ["Si", 0.4975, 0.9946, 0.592], ["Si", 0.6725, 0.3344, 0.5925], ["Si", 0.8348, 0.6704, 0.5933], ["Si", 0.8341, 0.1658, 0.5904], ["C", 0.1679, 0.6649, 0.5778], ["C", 0.3339, 0.9984, 0.5783], ["C", 0.1679, 0.1642, 0.5799], ["C", 0.3299, 0.4955, 0.5793], ["C", 0.5, 0.8315, 0.5776], ["C", 0.5021, 0.3333, 0.581], ["C", 0.6657, 0.6641, 0.5786], ["C", 0.8317, 0.9977, 0.5791], ["C", 0.665, 0.1633, 0.5792], ["C", 0.8343, 0.5025, 0.5783], ["C", 0.004, 0.8347, 0.5793], ["C", 0.0008, 0.3313, 0.5775], ["Si", 0.1669, 0.6664, 0.5372], ["Si", 0.3331, 0.9997, 0.5378], ["Si", 0.1668, 0.1659, 0.5384], ["Si", 0.3324, 0.4989, 0.538], ["Si", 0.5002, 0.8331, 0.5374], ["Si", 0.5009, 0.334, 0.5387], ["Si", 0.6662, 0.6657, 0.5382], ["Si", 0.8326, 0.9992, 0.5379], ["Si", 0.6658, 0.1656, 0.5378], ["Si", 0.8328, 0.5008, 0.5378], ["Si", 0.0011, 0.834, 0.5382], ["Si", 0.0006, 0.3328, 0.5372], ["C", 0.1667, 0.5, 0.5243], ["C", 0.3333, 0.8333, 0.5243], ["C", 0.1667, 1.0, 0.5243], ["C", 0.3333, 0.3333, 0.5243], ["C", 0.5, 0.6667, 0.5243], ["C", 0.5, 0.1667, 0.5243], ["C", 0.6667, 0.5, 0.5243], ["C", 0.8333, 0.8333, 0.5243], ["C", 0.6667, 1.0, 0.5243], ["C", 0.8333, 0.3333, 0.5243], ["C", 0.0, 0.6667, 0.5243], ["C", 0.0, 0.1667, 0.5243], ["Si", 0.1667, 0.5, 0.4834], ["Si", 0.3333, 0.8333, 0.4834], ["Si", 0.1667, 1.0, 0.4834], ["Si", 0.3333, 0.3333, 0.4834], ["Si", 0.5, 0.6667, 0.4834], ["Si", 0.5, 0.1667, 0.4834], ["Si", 0.6667, 0.5, 0.4834], ["Si", 0.8333, 0.8333, 0.4834], ["Si", 0.6667, 1.0, 0.4834], ["Si", 0.8333, 0.3333, 0.4834], ["Si", 0.0, 0.6667, 0.4834], ["Si", 0.0, 0.1667, 0.4834], ["C", 0.1667, 0.6667, 0.4698], ["C", 0.3333, 0.0, 0.4698], ["C", 0.1667, 0.1667, 0.4698], ["C", 0.3333, 0.5, 0.4698], ["C", 0.5, 0.8333, 0.4698], ["C", 0.5, 0.3333, 0.4698], ["C", 0.6667, 0.6667, 0.4698], ["C", 0.8333, 0.0, 0.4698], ["C", 0.6667, 0.1667, 0.4698], ["C", 0.8333, 0.5, 0.4698], ["C", 0.0, 0.8333, 0.4698], ["C", 0.0, 0.3333, 0.4698], ["Si", 0.1667, 0.6667, 0.429], ["Si", 0.3333, 0.0, 0.429], ["Si", 0.1667, 0.1667, 0.429], ["Si", 0.3333, 0.5, 0.429], ["Si", 0.5, 0.8333, 0.429], ["Si", 0.5, 0.3333, 0.429], ["Si", 0.6667, 0.6667, 0.429], ["Si", 0.8333, 0.0, 0.429], ["Si", 0.6667, 0.1667, 0.429], ["Si", 0.8333, 0.5, 0.429], ["Si", 0.0, 0.8333, 0.429], ["Si", 0.0, 0.3333, 0.429], ["C", 1.0, 0.5, 0.4155], ["C", 0.1667, 0.8333, 0.4155], ["C", 0.0, 0.0, 0.4155], ["C", 0.1667, 0.3333, 0.4155], ["C", 0.3333, 0.6667, 0.4155], ["C", 0.3333, 0.1667, 0.4155], ["C", 0.5, 0.5, 0.4155], ["C", 0.6667, 0.8333, 0.4155], ["C", 0.5, 1.0, 0.4155], ["C", 0.6667, 0.3333, 0.4155], ["C", 0.8333, 0.6667, 0.4155], ["C", 0.8333, 0.1667, 0.4155], ["Si", 1.0, 0.5, 0.3746], ["Si", 0.1667, 0.8333, 0.3746], ["Si", 0.0, 0.0, 0.3746], ["Si", 0.1667, 0.3333, 0.3746], ["Si", 0.3333, 0.6667, 0.3746], ["Si", 0.3333, 0.1667, 0.3746], ["Si", 0.5, 0.5, 0.3746], ["Si", 0.6667, 0.8333, 0.3746], ["Si", 0.5, 1.0, 0.3746], ["Si", 0.6667, 0.3333, 0.3746], ["Si", 0.8333, 0.6667, 0.3746], ["Si", 0.8333, 0.1667, 0.3746], ["C", 0.1667, 0.6667, 0.3609], ["C", 0.3333, 0.0, 0.3609], ["C", 0.1667, 0.1667, 0.3609], ["C", 0.3333, 0.5, 0.3609], ["C", 0.5, 0.8333, 0.3609], ["C", 0.5, 0.3333, 0.3609], ["C", 0.6667, 0.6667, 0.3609], ["C", 0.8333, 0.0, 0.3609], ["C", 0.6667, 0.1667, 0.3609], ["C", 0.8333, 0.5, 0.3609], ["C", 0.0, 0.8333, 0.3609], ["C", 0.0, 0.3333, 0.3609], ["H", 0.1667, 0.6667, 0.3378], ["H", 0.3333, 0.0, 0.3378], ["H", 0.1667, 0.1667, 0.3378], ["H", 0.3333, 0.5, 0.3378], ["H", 0.5, 0.8333, 0.3378], ["H", 0.5, 0.3333, 0.3378], ["H", 0.6667, 0.6667, 0.3378], ["H", 0.8333, 0.0, 0.3378], ["H", 0.6667, 0.1667, 0.3378], ["H", 0.8333, 0.5, 0.3378], ["H", 0.0, 0.8333, 0.3378], ["H", 0.0, 0.3333, 0.3378], ["Si", 0.9991, 0.5013, 0.9992], ["Si", 0.1658, 0.8349, 0.0015], ["Si", 0.9979, 0.002, 0.0015], ["Si", 0.1702, 0.334, 0.9996], ["Si", 0.3286, 0.6662, 0.002], ["Si", 0.3316, 0.1617, 0.9986], ["Si", 0.5002, 0.5144, 0.9983], ["Si", 0.6699, 0.8391, 0.0023], ["Si", 0.4983, 0.9964, 0.0017], ["Si", 0.6605, 0.33, 0.9967], ["Si", 0.8327, 0.6721, 0.9995], ["Si", 0.8364, 0.1764, 0.9987], ["C", 0.1628, 0.6672, 0.0139], ["C", 0.334, 0.0006, 0.0146], ["C", 0.1678, 0.1667, 0.0129], ["C", 0.3318, 0.5007, 0.0141], ["C", 0.4993, 0.8314, 0.0146], ["C", 0.4968, 0.3379, 0.01], ["C", 0.6676, 0.6698, 0.0143], ["C", 0.8347, 0.0088, 0.0143], ["C", 0.6658, 0.1678, 0.0128], ["C", 0.8299, 0.5005, 0.0112], ["C", 0.9995, 0.8351, 0.0143], ["C", 0.0039, 0.3373, 0.0131], ["Si", 0.1653, 0.6662, 0.0545], ["Si", 0.3334, 0.0004, 0.0547], ["Si", 0.1671, 0.1666, 0.0541], ["Si", 0.3331, 0.4995, 0.0545], ["Si", 0.5001, 0.8327, 0.0549], ["Si", 0.4993, 0.3344, 0.0529], ["Si", 0.6666, 0.6664, 0.0545], ["Si", 0.8336, 0.0024, 0.0546], ["Si", 0.6669, 0.167, 0.0538], ["Si", 0.8322, 0.4999, 0.0532], ["Si", 0.9996, 0.8332, 0.0546], ["Si", 0.0008, 0.3338, 0.054], ["C", 0.1667, 0.5, 0.0679], ["C", 0.3333, 0.8333, 0.0679], ["C", 0.1667, 1.0, 0.0679], ["C", 0.3333, 0.3333, 0.0679], ["C", 0.5, 0.6667, 0.0679], ["C", 0.5, 0.1667, 0.0679], ["C", 0.6667, 0.5, 0.0679], ["C", 0.8333, 0.8333, 0.0679], ["C", 0.6667, 1.0, 0.0679], ["C", 0.8333, 0.3333, 0.0679], ["C", 0.0, 0.6667, 0.0679], ["C", 0.0, 0.1667, 0.0679], ["Si", 0.1667, 0.5, 0.1088], ["Si", 0.3333, 0.8333, 0.1088], ["Si", 0.1667, 1.0, 0.1088], ["Si", 0.3333, 0.3333, 0.1088], ["Si", 0.5, 0.6667, 0.1088], ["Si", 0.5, 0.1667, 0.1088], ["Si", 0.6667, 0.5, 0.1088], ["Si", 0.8333, 0.8333, 0.1088], ["Si", 0.6667, 1.0, 0.1088], ["Si", 0.8333, 0.3333, 0.1088], ["Si", 0.0, 0.6667, 0.1088], ["Si", 0.0, 0.1667, 0.1088], ["C", 0.1667, 0.6667, 0.1225], ["C", 0.3333, 0.0, 0.1225], ["C", 0.1667, 0.1667, 0.1225], ["C", 0.3333, 0.5, 0.1225], ["C", 0.5, 0.8333, 0.1225], ["C", 0.5, 0.3333, 0.1225], ["C", 0.6667, 0.6667, 0.1225], ["C", 0.8333, 0.0, 0.1225], ["C", 0.6667, 0.1667, 0.1225], ["C", 0.8333, 0.5, 0.1225], ["C", 0.0, 0.8333, 0.1225], ["C", 0.0, 0.3333, 0.1225], ["Si", 0.1667, 0.6667, 0.1632], ["Si", 0.3333, 0.0, 0.1632], ["Si", 0.1667, 0.1667, 0.1632], ["Si", 0.3333, 0.5, 0.1632], ["Si", 0.5, 0.8333, 0.1632], ["Si", 0.5, 0.3333, 0.1632], ["Si", 0.6667, 0.6667, 0.1632], ["Si", 0.8333, 0.0, 0.1632], ["Si", 0.6667, 0.1667, 0.1632], ["Si", 0.8333, 0.5, 0.1632], ["Si", 0.0, 0.8333, 0.1632], ["Si", 0.0, 0.3333, 0.1632], ["C", 1.0, 0.5, 0.1767], ["C", 0.1667, 0.8333, 0.1767], ["C", 0.0, 0.0, 0.1767], ["C", 0.1667, 0.3333, 0.1767], ["C", 0.3333, 0.6667, 0.1767], ["C", 0.3333, 0.1667, 0.1767], ["C", 0.5, 0.5, 0.1767], ["C", 0.6667, 0.8333, 0.1767], ["C", 0.5, 1.0, 0.1767], ["C", 0.6667, 0.3333, 0.1767], ["C", 0.8333, 0.6667, 0.1767], ["C", 0.8333, 0.1667, 0.1767], ["Si", 1.0, 0.5, 0.2176], ["Si", 0.1667, 0.8333, 0.2176], ["Si", 0.0, 0.0, 0.2176], ["Si", 0.1667, 0.3333, 0.2176], ["Si", 0.3333, 0.6667, 0.2176], ["Si", 0.3333, 0.1667, 0.2176], ["Si", 0.5, 0.5, 0.2176], ["Si", 0.6667, 0.8333, 0.2176], ["Si", 0.5, 1.0, 0.2176], ["Si", 0.6667, 0.3333, 0.2176], ["Si", 0.8333, 0.6667, 0.2176], ["Si", 0.8333, 0.1667, 0.2176], ["C", 0.1667, 0.6667, 0.2313], ["C", 0.3333, 0.0, 0.2313], ["C", 0.1667, 0.1667, 0.2313], ["C", 0.3333, 0.5, 0.2313], ["C", 0.5, 0.8333, 0.2313], ["C", 0.5, 0.3333, 0.2313], ["C", 0.6667, 0.6667, 0.2313], ["C", 0.8333, 0.0, 0.2313], ["C", 0.6667, 0.1667, 0.2313], ["C", 0.8333, 0.5, 0.2313], ["C", 0.0, 0.8333, 0.2313], ["C", 0.0, 0.3333, 0.2313], ["H", 0.1667, 0.6667, 0.2544], ["H", 0.3333, 0.0, 0.2544], ["H", 0.1667, 0.1667, 0.2544], ["H", 0.3333, 0.5, 0.2544], ["H", 0.5, 0.8333, 0.2544], ["H", 0.5, 0.3333, 0.2544], ["H", 0.6667, 0.6667, 0.2544], ["H", 0.8333, 0.0, 0.2544], ["H", 0.6667, 0.1667, 0.2544], ["H", 0.8333, 0.5, 0.2544], ["H", 0.0, 0.8333, 0.2544], ["H", 0.0, 0.3333, 0.2544], ["O", 0.7613, 0.2118, 0.8672], ["Si", 0.3117, 0.9079, 0.6994], ["Si", 0.8575, 0.3464, 0.639], ["O", 0.3525, 0.6835, 0.6275], ["Be", 0.2189, 0.9072, 0.7559], ["Be", 0.8026, 0.3516, 0.8814], ["O", 0.2437, 0.2161, 0.6706], ["O", 0.8907, 0.3558, 0.6723], ["O", 0.4879, 0.2547, 0.7845], ["Be", 0.6697, 0.2443, 0.9347], ["Si", 0.8151, 0.488, 0.8259], ["O", 0.0587, 0.1492, 0.7709], ["O", 0.6259, 0.0957, 0.9223], ["O", 0.4762, 0.968, 0.6276], ["O", 0.3452, 0.1627, 0.8854], ["O", 0.7409, 0.3517, 0.8041], ["O", 0.2537, 0.9915, 0.6785], ["O", 0.4792, 0.5178, 0.6286], ["O", 0.6927, 0.8513, 0.9672], ["Si", 0.8412, 0.9075, 0.8854], ["Be", 0.3419, 0.3082, 0.8848], ["O", 0.6475, 0.0072, 0.8264], ["Si", 0.1296, 0.1181, 0.7446], ["Be", 0.0471, 0.7197, 0.7403], ["O", 0.1273, 0.9733, 0.9226], ["O", 0.2221, 0.6527, 0.7854], ["O", 0.9947, 0.4865, 0.6249], ["O", 0.0362, 0.9966, 0.7192], ["Si", 0.1922, 0.3559, 0.9296], ["O", 0.2137, 0.2456, 0.9089], ["Si", 0.8795, 0.2235, 0.6922], ["O", 0.7561, 0.8376, 0.7269], ["O", 0.2349, 0.8059, 0.8251], ["O", 0.7485, 0.8286, 0.8199], ["Be", 0.8535, 0.7765, 0.8378], ["O", 0.2492, 0.0792, 0.7571], ["Si", 0.9255, 0.3556, 0.9415], ["O", 0.9774, 0.9885, 0.9664], ["O", 0.4793, 0.9678, 0.9674], ["O", 0.1861, 0.3278, 0.9642], ["Be", 0.8859, 0.8331, 0.6452], ["O", 0.8553, 0.1914, 0.6271], ["O", 0.3571, 0.9531, 0.7772], ["Si", 0.3513, 0.0999, 0.7874], ["Be", 0.2324, 0.3509, 0.6584], ["O", 0.4842, 0.9946, 0.8696], ["O", 0.5017, 0.5656, 0.9639], ["Be", 0.012, 0.7375, 0.7995], ["O", 0.8128, 0.4681, 0.8596], ["O", 0.3361, 0.8074, 0.6756], ["O", 0.1933, 0.2525, 0.7214], ["O", 0.2175, 0.5444, 0.838], ["O", 0.0704, 0.8026, 0.77], ["O", 0.531, 0.8579, 0.746], ["O", 0.3498, 0.9513, 0.9209], ["Si", 0.6344, 0.6612, 0.8069], ["Si", 0.1157, 0.5209, 0.7643], ["O", 0.712, 0.1252, 0.6975], ["Si", 0.0608, 0.2512, 0.7977], ["O", 0.011, 0.8405, 0.8241], ["O", 0.0444, 0.3508, 0.9209], ["O", 0.9967, 0.4929, 0.9636], ["Be", 0.5072, 0.6698, 0.6352], ["Be", 0.8457, 0.5341, 0.7387], ["O", 0.8463, 0.6977, 0.6273], ["O", 0.6472, 0.3077, 0.9624], ["O", 0.8524, 0.2107, 0.9632], ["Be", 0.1037, 0.1364, 0.6915], ["Si", 0.1646, 0.3926, 0.7147], ["O", 0.2229, 0.5078, 0.7404], ["O", 0.3461, 0.1513, 0.6281], ["Be", 0.1514, 0.6211, 0.822], ["O", 0.4939, 0.7943, 0.927], ["Si", 0.7721, 0.9929, 0.8104], ["O", 0.8316, 0.7041, 0.9644], ["Be", 0.9846, 0.1485, 0.6412], ["Be", 0.3712, 0.019, 0.8841], ["O", 0.9306, 0.132, 0.8177], ["Si", 0.1769, 0.9136, 0.8365], ["Si", 0.6626, 0.8364, 0.7548], ["O", 0.1406, 0.3034, 0.629], ["O", 0.7075, 0.4232, 0.7503], ["Si", 0.6508, 0.046, 0.8622], ["O", 0.4737, 0.578, 0.8188], ["O", 0.225, 0.4435, 0.6829], ["O", 0.8132, 0.3606, 0.9179], ["O", 0.3293, 0.5129, 0.9215], ["O", 0.2688, 0.0648, 0.8178], ["O", 0.6275, 0.6885, 0.7727], ["O", 0.6435, 0.8103, 0.6274], ["Si", 0.8844, 0.8279, 0.7112], ["O", 0.9721, 0.1514, 0.6759], ["O", 0.6392, 0.1506, 0.7603], ["Si", 0.163, 0.0666, 0.8934], ["O", 0.5116, 0.2145, 0.6758], ["O", 0.2191, 0.329, 0.812], ["O", 0.9875, 0.3065, 0.7188], ["O", 0.7466, 0.6021, 0.8173], ["O", 0.1677, 0.8384, 0.9661], ["O", 0.0304, 0.3725, 0.783], ["Si", 0.2437, 0.9744, 0.9446], ["Si", 0.6534, 0.2946, 0.7736], ["O", 0.975, 0.9994, 0.6286], ["O", 0.2, 0.8265, 0.7255], ["Si", 0.4978, 0.9472, 0.9334], ["O", 0.7239, 0.9537, 0.8758], ["O", 0.3184, 0.1248, 0.9634], ["O", 0.1886, 0.9327, 0.8708], ["O", 0.1934, 0.8162, 0.627], ["O", 0.9829, 0.5898, 0.8135], ["O", 0.7648, 0.9731, 0.7758], ["O", 0.3553, 0.4101, 0.8622], ["Be", 0.5769, 0.143, 0.6951], ["O", 0.3168, 0.657, 0.967], ["Si", 0.3368, 0.8229, 0.641], ["Si", 0.3137, 0.4686, 0.8346], ["Si", 0.8329, 0.8502, 0.9526], ["O", 0.7082, 0.3331, 0.6273], ["O", 0.0021, 0.555, 0.7466], ["Si", 0.423, 0.6393, 0.9445], ["Si", 0.352, 0.1515, 0.6633], ["Be", 0.5473, 0.0093, 0.744], ["O", 0.8826, 0.8354, 0.6775], ["Be", 0.3026, 0.8115, 0.7951], ["O", 0.9023, 0.6939, 0.7241], ["O", 0.4593, 0.0221, 0.7156], ["O", 0.8208, 0.8668, 0.9193], ["O", 0.8227, 0.7689, 0.8689], ["O", 0.0114, 0.0398, 0.8794]]}, "definitions": "The barrier for holes is the channel's valence edge less the insulator's, and that for electrons is the insulator's conduction edge less the channel's. By our own rule, the glass's valence edge passes over one filled level for every 20 anions, which in oxides usually puts it 0.2 to 0.7 eV under the highest, and with nitrogen can put it further. Its conduction edge passes over up to as many empty levels that are spread over fewer than ten atoms.", "run_times": ["r²SCAN and HSE06 on the channel's crystal (8 atoms): 8 s on 16 vCPUs (Intel Xeon).", "melt, quench and vibrations of the glass with PET-MAD, 6 runs (125 atoms): 1,884 to 1,982 s each on 4 vCPUs (AMD EPYC).", "r²SCAN relaxation of the glass in the DFT code, 6 runs (125 atoms): 118 to 364 s each on 16 vCPUs (AMD EPYC).", "levels of the glass in the DFT code, once with HSE06 and twice with dielectric-dependent PBE0, 6 runs (125 atoms): 246 to 397 s each on 16 vCPUs (AMD EPYC, Intel Xeon).", "melt and quench of the insulator on the channel with PET-MAD, 10 runs (297 atoms): 698 to 1,826 s each on 16 vCPUs (AMD EPYC, Intel Xeon).", "r²SCAN relaxation of the stack in the DFT code, 10 runs (393 atoms): 160 to 346 s each on 16 vCPUs (AMD EPYC, Intel Xeon)."]}